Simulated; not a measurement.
{"formula": "Gd2PbAt2", "space_group": "P-3m1", "property": "one free layer's structure and bands, and the energy to peel it off the crystal", "method": {"name": "r²SCAN+rVV10, with HSE06 for the gap that is marked so", "program": "dft", "known_error": "Layers with moments or a Hubbard U are all but untested against measurement, and in our tests of r²SCAN+rVV10 on others its exfoliation energies lay within the wide scatter of measurements for three crystals and 35% under the one measurement for a fourth, the gaps of 11 monolayers were on average a fifth narrower than tunnelling spectra give on a substrate (which itself narrows them), and the ionisation energies of three dichalcogenides were within 0.15 eV of the usual values on a substrate, so that with the narrow gaps their affinities came out 0.4 to 0.6 eV too large, while wide-gap BN's ionisation energy was 1.5 eV too small. Those tests were all without HSE06."}, "notes": ["The layer's other figures leave out spin–orbit coupling.", "The free layer keeps the order of spins that it has within the crystal, and no other was tried.", "The layer was relaxed with about 14 Å of vacuum between its images, keeping its symmetry, and wasn't tested for distortions or unstable vibrations. Its cell is converged to about 0.3% by its stress, with any steps made between relaxations in fixed cells.", "The space group and the ground state are the bulk crystal's, as are the sizes of the errors in the later notes, though their warnings about the method hold for the layer too.", "The remaining notes are on the crystal's structure and ground state.", "Nearly all the compounds of At from which the hull is built are copies of like elements' compounds, so a missing competing phase is likelier than usual.", "Spin–orbit coupling, left out unless a result names it, is strong in At. In our r²SCAN tests it raised four astatides' formation energies by 0.2 eV per At atom, lowered KAtF₄'s by as much, and narrowed the astatides' gaps by up to 0.9 eV.", "Without spin–orbit coupling, the gap in r²SCAN+rVV10 of a compound of Pb, Bi or Po can be far wider than the real one, as it is in PbTe and Bi₂Te₃.", "With spin–orbit coupling a gap in r²SCAN+rVV10 is usually too narrow, so it needn't be nearer the real one than the gap without.", "r²SCAN+rVV10 can choose the wrong magnetic order, or give one to a crystal that really has none."], "caution": "Some of these results are doubtful; see the notes after them.", "values": {"exfoliation_energy_meV_per_Å2": 14.0, "exfoliation_energy_meV_per_atom": 48, "exfoliation_energy_from_a_better_stacking_meV_per_Å2": 14.4, "layer_band_gap_eV": 0.34, "layer_gap_is_direct": false, "layer_least_direct_gap_eV": 0.72, "layer_valence_top_at": "Γ", "layer_conduction_bottom_at": "M", "layer_band_gap_hse06_eV": 0.43, "layer_band_gap_with_spin_orbit_eV": 0.0, "layer_ionisation_energy_eV": 4.17, "layer_electron_affinity_eV": 3.84, "layer_magnetic_order": "antiferromagnetic", "layer_thickness_between_outermost_nuclei_Å": 7.51, "layer_strain_when_freed_percent": 0.0, "layer_spacing_in_the_crystal_Å": 10.98, "shortest_contact_between_layers_Å": 4.33}, "structure": {"free_layer": {"layer_group_in_its_standard_setting": "p-3m1", "cell": {"a": 4.461, "b": 4.461, "gamma": 120.0}, "columns": ["element", "x", "y", "height_Å", "moment_within_its_sphere_μB"], "atoms": [["Gd", 0.3333, 0.6667, -1.71, -7.11], ["Gd", 0.6667, 0.3333, 1.71, 7.11], ["Pb", 0.0, 0.0, 0.0, 0.0], ["At", 0.6667, 0.3333, -3.756, 0.03], ["At", 0.3333, 0.6667, 3.756, -0.03]], "relaxed_in": "r²SCAN+rVV10"}, "bulk_crystal": {"cell": {"a": 4.461, "c": 10.98}, "sites": [["Gd", "2d", "1/3", "2/3", 0.1556], ["Pb", "1a", 0, 0, 0], ["At", "2d", "1/3", "2/3", 0.6583]], "relaxed_in": "r²SCAN+rVV10", "starting_structure": "a guess, made by putting other elements into another crystal's structure, with its cell estimated from like compounds, by learned potentials and a fit to DFT's volumes"}}, "ground_state": {"method": "r²SCAN+rVV10", "program": "dft", "energy_above_hull_meV_per_atom": 0, "magnetic_order": "antiferromagnetic"}, "notes_on_the_results": {"notes": ["By an estimate from runs of rigid layers, the crystal would gain 0.4 meV/Å² by sliding its layers to another stacking.", "Where the edges lie is less sure than the gap, since other valleys may come close.", "In HSE06, by the DFT code, at the same positions and without spin–orbit coupling, the layer's gap is 0.43 eV. The crystal's gap in HSE06 is 0.33 eV.", "In the DFT code's r²SCAN+rVV10, the layer's gap is none, or under 0.05 eV, with spin–orbit coupling and 0.34 eV without. The run with the coupling was started with the spins along the layer's normal. The coupling may have inverted the bands, which wasn't tested.", "The shortest contact between the crystal's layers is At–At, which may be partly a chemical bond, unlike those in the van der Waals crystals of our tests."]}, "run_times": {"this_property": ["r²SCAN+rVV10 single point, 6 runs (5 atoms, spin-polarised): from 38 s (49 k-points, cell with vacuum) to 82 s (196 k-points) on 4 vCPUs, summing to 6.0 min.", "r²SCAN+rVV10 single point (5 atoms, 196 k-points, spin-polarised): 27 s on 16 vCPUs (AMD EPYC).", "r²SCAN+rVV10 relaxation in a fixed cell (5 atoms, 49 k-points, spin-polarised, cell with vacuum, 3 steps): 17 s on 16 vCPUs (AMD EPYC).", "r²SCAN+rVV10 single point with band energies, 2 runs (5 atoms, 49 k-points, bands at 39 k-points, spin-polarised, cell with vacuum): 20 to 44 s each on 16 vCPUs.", "r²SCAN+rVV10 single point with band energies, 3 runs (5 atoms, spin-polarised, cell with vacuum): from 35 s (36 k-points, bands at 8 k-points) to 95 s (49 k-points, bands at 11 k-points) on 4 vCPUs, summing to 3.0 min.", "HSE06 single point with band energies, 5 runs (5 atoms, spin-polarised): from 25 s (50 k-points, bands at 1 k-point) to 1.7 min (25 k-points, bands at 2 k-points, cell with vacuum) on 16 vCPUs, summing to 5.8 min.", "PBEsol+U single point, 4 runs (5 atoms, spin-polarised): from 6 s to 11 s (both of those: 36 k-points) on 4 vCPUs, summing to 32 s.", "PBEsol+U search for the lowest filling of the orbitals, 2 runs (5 atoms, spin-polarised, light settings): 7 s (16 k-points, cell with vacuum) and 7 s (36 k-points) on 4 vCPUs (AMD EPYC).", "r²SCAN+rVV10+SOC single point with band energies (5 atoms, 36 k-points, bands at 8 k-points, cell with vacuum): 98 s on 16 vCPUs (Intel Xeon).", "Together these used 3.1 vCPU-hours."]}}